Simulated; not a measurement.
{"formula": "Rb3Au3Cl8", "space_group": "C2/c", "property": "electric field gradients and quadrupole couplings", "method": {"name": "r²SCAN+rVV10", "program": "dft", "known_error": "These runs use's own PAW data, which differ from the ground state's."}, "notes": ["The gradients are for atoms at rest. Vzz is the tensor's principal value of largest size. A coupling is the size of eQVzz/h, for the isotope's tabulated quadrupole moment Q (Stone, IAEA, INDC(NDS)-0833, 2021). A site's number counts its element's sites in the structure's order.", "Spin–orbit coupling is left out, which can move the gradients at and beside Au. In our tests it moved some heavy elements' by next to nothing, and Bi's in Bi₂Se₃ by over half."], "caution": "Some of these results are doubtful; see the notes after them.", "values": {"sites": {"Rb1": {"Vzz_1e21_V_per_m2": 1.95, "asymmetry": 0.59, "isotope": "87Rb", "quadrupole_coupling_size_MHz": 6.3, "highest_NQR_line_MHz": 3.33}, "Rb2": {"Vzz_1e21_V_per_m2": -3.01, "asymmetry": 0.92, "isotope": "87Rb", "quadrupole_coupling_size_MHz": 9.73, "highest_NQR_line_MHz": 5.5}, "Au1": {"Vzz_1e21_V_per_m2": 4.6, "asymmetry": 0.48, "Vzz_axis": "at 80° to its shortest bond (to Cl)", "isotope": "197Au", "quadrupole_coupling_size_MHz": 60.9, "highest_NQR_line_MHz": 31.6}, "Au2": {"Vzz_1e21_V_per_m2": -33.5, "asymmetry": 0.15, "Vzz_axis": "towards a neighbouring Cl", "isotope": "197Au", "quadrupole_coupling_size_MHz": 444, "highest_NQR_line_MHz": 223}, "Cl1": {"Vzz_1e21_V_per_m2": 18.0, "asymmetry": 0.08, "isotope": "35Cl", "quadrupole_coupling_size_MHz": 35.6, "highest_NQR_line_MHz": 17.8}, "Cl2": {"Vzz_1e21_V_per_m2": 24.8, "asymmetry": 0.16, "isotope": "35Cl", "quadrupole_coupling_size_MHz": 49.0, "highest_NQR_line_MHz": 24.6}, "Cl3": {"Vzz_1e21_V_per_m2": 27.0, "asymmetry": 0.1, "isotope": "35Cl", "quadrupole_coupling_size_MHz": 53.3, "highest_NQR_line_MHz": 26.7}, "Cl4": {"Vzz_1e21_V_per_m2": 18.8, "asymmetry": 0.12, "isotope": "35Cl", "quadrupole_coupling_size_MHz": 37.2, "highest_NQR_line_MHz": 18.7}}}, "structure": {"cell": {"a": 11.713, "b": 7.483, "c": 17.843, "beta": 99.93}, "sites": [["Rb", "4e", 0, 0.0147, 0.25], ["Rb", "8f", 0.1824, 0.5119, 0.5742], ["Au", "4a", 0, 0, 0], ["Au", "8f", 0.1099, 0.4966, 0.8049], ["Cl", "8f", 0.0365, 0.2909, 0.8801], ["Cl", "8f", 0.0661, 0.2226, 0.426], ["Cl", "8f", 0.1842, 0.0181, 0.0756], ["Cl", "8f", 0.2079, 0.3006, 0.2426]], "relaxed_in": "r²SCAN+rVV10", "starting_structure": "a measured one from the Crystallography Open Database"}, "ground_state": {"method": "r²SCAN+rVV10", "program": "dft", "energy_above_hull_meV_per_atom": 0, "magnetic_order": "none"}, "notes_on_the_results": {"notes": ["By Löwdin's projections in the DFT code, Au1's d orbitals hold 9.33 electrons, and dxy + dx²−y² − (dxz + dyz)/2 − dz² is −0.48, with z along the axis of Vzz; Au2's d orbitals hold 9.64 electrons, and dxy + dx²−y² − (dxz + dyz)/2 − dz² is +0.26, with z along the axis of Vzz. These counts move charge from anions to cations, so they compare only between sites with like neighbours, and to about 0.03 electron. A positive imbalance makes Vzz more positive, but uneven p orbitals, which aren't counted, often outweigh it.", "The gradient at Au1 and Au2 is less sure than the known error says. Those of linear gold(I) were 11 to 38% too small, and those of square-planar gold(III) up to 1.9 mm/s off, most of all where the measured one is near zero.", "Where the asymmetry is near 1, Vzz's sign and axis say little.", "The remaining notes are on the crystal's structure and ground state.", "Its volume ends 6% smaller than in the measured structure from which it began, which is beyond the usual error.", "In our tests on compounds of Rh, Ir, Pd, Pt or Au with oxygen or a halogen, so narrow a gap in r²SCAN+rVV10 was typically 45 to 65% narrower than HSE06's, which may itself be too wide."]}, "run_times": {"this_property": ["r²SCAN+rVV10 single point with electric field gradients (28 atoms, 64 k-points): 1.8 min on 4 vCPUs (Intel Xeon).", "r²SCAN+rVV10 single point (28 atoms, 64 k-points): 36 s on 16 vCPUs (AMD EPYC).", "Together these used 17 vCPU-minutes."]}}